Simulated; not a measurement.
{"material": "amorphous Zr₇₆Ni₂₄", "nominal_atomic_percent": {"Ni": 24.0, "Zr": 76.0}, "how_its_cells_were_made": "The learned potential PET-MAD-S 1.6 cooled 6 melts of about 100 atoms (starting temperature 1800 to 2100 K) at 14 to 16 K/ps, with its pressure corrected to DFT's, to 45% of their starting temperature, and then to 300 K in a few ps. VASP, in r²SCAN at one k-point, without spin, then relaxed each glass's atoms and volume at 0 K. So fast a quench leaves more disorder than a real glass has, and the composition may really crystallise or unmix.", "cells": 6, "density": {"method": "The volume that VASP's r²SCAN gave after the learned potential's quench.", "known_error": "Against 31 measured amorphous metals it was 3% high on average, and its root-mean-square error in a change was 9%.", "g_per_cm3": 6.92}, "resistivity": {"method": "Calculated by the Kubo–Greenwood formula, in r²SCAN without spin, by our plane-wave PAW DFT code, at 500 eV on a shifted 3×3×3 mesh. The formula's delta function is broadened to a half-width of 0.1 eV at 1/e of its height. The cells' conductivities are averaged over the axes and then over the cells. The structure is VASP's relaxed one, with no thermal motion, so the temperature enters only by the Fermi function. Spin–orbit coupling, localisation beyond the cell, and a real sample's impurities, voids and surfaces are left out.", "known_error": "It narrowly missed our bar on 93 measured amorphous metals with under 40% of Mn, Fe and Co. It was about 10% low on average, and the root-mean-square error of the logarithm was 26% (32% among films), against 53% for one constant. By a split made afterwards, the 71 that are based on transition metals give 21% against 28%, with 83% of clearly different pairs in the right order, where our bar is 85%. All ten that measure over 300 µΩ cm came out at 0.4 to 0.7 of that. Only one of the 93 held nitrogen, and none was a boride or phosphide of an early transition metal.", "numerical_tests": "In tests on other cells, a 4×4×4 mesh moved seven resistivities by −2 to +7%. In PBEsol, 200 atoms moved three glasses' by about 1%, and raised a better conductor's by 19%. Our own sum on VASP's matrix elements agreed within 3% in three cells, in r²SCAN and PBEsol.", "cautions": ["Some of these results are doubtful; see the notes after them."], "at_300_k_microohm_cm": 155.0, "its_standard_error_over_the_cells": 3.0, "by_cell_microohm_cm": {"1": 144.0, "2": 156.0, "3": 160.0, "4": 152.0, "5": 157.0, "6": 161.0}, "at_other_broadenings_microohm_cm": {"0.05 eV": 159.0, "0.2 eV": 149.0, "0.4 eV": 145.0}, "notes_on_the_results": {"cautions": ["In cells 2 and 6, the program found no broadening at which the conductivity is level at 300 K.", "Among the checked alloys that were calculated at 100 to 200 µΩ cm, one constant did as well as this method (22%), so a small difference from another such alloy may not be real."]}}, "thermal_conductivity": {"method": "The electrons' part is from the same Kubo–Greenwood sums, in r²SCAN without spin, by our plane-wave PAW DFT code. The vibrations' part is by the harmonic theory of Allen and Feldman, in r²SCAN without spin, by our plane-wave PAW DFT code. That relaxed the atoms of cells 1 and 2 again, and found the force constants by perturbation theory, at 500 eV and Γ with the levels smeared by 0.2 eV. They were interpolated to 4×4×4 wavevectors, and the theory's delta function was given a standard deviation of 0.45 meV. The structure is frozen at every temperature. Anharmonicity and the long free paths of sound waves are left out.", "known_error": "It failed our check on 17 totals from laboratories, with a root-mean-square error of the logarithm of 44%, against 42% for a guess from one resistivity for all. Without one paper's three Fe–Sn films, whose values are indirect, those are 27 and 39%. By a split made afterwards, the seven non-magnetic ones, all bulk glasses of Zr or Pd, give 9 and 15%, but are too few to judge by. The electrons' part has the resistivity's error. In five non-magnetic glasses the vibrations' part was 0.4 to 0.8 of what the measured total leaves after the Wiedemann–Franz law. Only room temperature was compared.", "cautions": ["Some of these results are doubtful; see the notes after them."], "total_at_300_k_w_per_m_k": 5.39, "electrons_part_at_300_k_w_per_m_k": 4.79, "their_lorenz_number_v2_per_k2": 2.47e-08, "vibrations_part_at_300_k_w_per_m_k": 0.6, "total_by_temperature_w_per_m_k": {"100 K": 2.08, "150 K": 2.93, "200 K": 3.75, "250 K": 4.57, "300 K": 5.39, "400 K": 7.05, "500 K": 8.72, "600 K": 10.4}, "notes_on_the_results": {"cautions": ["In cells 1 and 2, some interpolated modes away from Γ are imaginary, and are left out.", "Cell 2: It had an imaginary mode of 8.8 cm⁻¹ at Γ, and was pushed along that and relaxed again."]}}, "thermopower": {"method": "The same Kubo–Greenwood sums, in r²SCAN without spin, by our plane-wave PAW DFT code.", "known_error": "It isn't converged in the mesh or the broadening, and halving or doubling that flipped its sign in about a third of 270 alloys. In three papers' nine glasses, eight of them based on Ca or Ga, its sign was right, and its root-mean-square error was 4 µV/K, against 6 for guessing zero. It didn't follow their changes with composition.", "at_300_k_microvolt_per_k": 1.5, "its_standard_error_over_the_cells": 1.0, "at_other_broadenings_microvolt_per_k": {"0.05 eV": 0.3, "0.2 eV": 2.2}}, "density_of_states": {"method": "Our sums over the same levels, in r²SCAN without spin, by our plane-wave PAW DFT code, each broadened by exp(−x²/s²) with s = 0.15 eV, and counting both spins.", "known_error": "It wasn't checked against measurements. A measured Sommerfeld coefficient is larger than the bare one, by the electrons' coupling to vibrations and spins.", "at_the_fermi_level_per_ev_and_atom": 1.0, "bare_sommerfeld_coefficient_mj_per_k2_and_mole_of_atoms": 2.4, "by_depth_below_the_fermi_level_per_ev_and_atom": {"0.5 eV": 1.21, "1 eV": 1.15, "1.5 eV": 1.1, "2 eV": 1.5, "2.5 eV": 1.99, "3 eV": 1.75, "3.5 eV": 0.77, "4 eV": 0.32, "4.5 eV": 0.2, "5 eV": 0.15, "5.5 eV": 0.11, "6 eV": 0.06, "6.5 eV": 0.03, "7 eV": 0.0, "7.5 eV": 0.0, "8 eV": 0.0}}, "thermodynamics": {"method": "Our harmonic sums over the modes of cells 1 and 2, in r²SCAN without spin, by our plane-wave PAW DFT code, at constant volume and with no part for electrons or spins.", "known_error": "They weren't checked against measurements. They leave out anharmonicity, expansion, the glass transition and the configurational entropy.", "heat_capacity_j_per_g_k": {"100 K": 0.217, "150 K": 0.257, "200 K": 0.274, "250 K": 0.282, "300 K": 0.287, "400 K": 0.292, "500 K": 0.294, "600 K": 0.296}, "vibrational_entropy_at_300_k_j_per_k_and_mole_of_atoms": 38.8, "zero_point_energy_mev_per_atom": 25.0}, "run_times": ["r²SCAN ground state and Kubo–Greenwood sums in our DFT code, 6 runs (100 atoms): 386 to 465 s each on 16 vCPUs (AMD EPYC).", "r²SCAN relaxation, perturbation theory and Allen–Feldman sums in our DFT code, 2 runs (100 atoms): 3,763 to 7,014 s each on 16 vCPUs (AMD EPYC)."]}